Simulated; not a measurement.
{"formula": "CsCuCl3", "space_group": "C2/m", "property": "magnetic ground state among collinear orders", "method": {"name": "r²SCAN+rVV10", "program": "dft", "known_error": "On insulators without a U in our tests, it told rightly whether a magnet has a net moment or is an antiferromagnet in 124 of 135, missed measured ordered moments by 0.4 μB on average, and gave an order to 9 of 22 that really have none. Its competing phases and elements may have used any of our builds. Put on one zero, their energies agreed within 0.13 meV per atom in nine of ten, but about one magnetic run in fifty ended in another state."}, "notes": ["The moments are spins alone, and a site's is that within a sphere whose radius is about 0.4 of its atom's shortest bond.", "A label such as Cu1 counts that element's sites, in the structure's order.", "Without a U, the gap in r²SCAN+rVV10 of a compound with moments on an open d shell can be several times too narrow."], "caution": "Some of these results are doubtful; see the notes after them.", "structure": {"cell": {"a": 12.328, "b": 7.062, "c": 6.015, "beta": 93.5}, "sites": [["Cs", "4i", 0.3326, 0, 0.2472], ["Cu", "2a", 0, 0, 0], ["Cu", "2c", 0, 0, 0.5], ["Cl", "4i", 0.1601, 0, 0.7098], ["Cl", "8j", 0.0768, 0.2328, 0.2321]], "relaxed_in": "r²SCAN+rVV10", "starting_structure": "a calculated one from the Materials Project"}, "values": {"magnetic_order": "ferromagnetic", "kind_of_order_is_decided_in_this_method": true, "net_moment_μB_per_formula_unit": 1.0, "magnetisation_T": 0.089, "site_moments_μB": {"Cu1": 0.59, "Cu2": 0.6, "Cl2": 0.12, "Cl1": 0.09}, "list_of_orders_from_another_structure_or_filling": [{"order": "parallel spins", "energy_meV_per_magnetic_atom": 0}, {"order": "spins opposed in none of the Cu–Cu pairs at 2.93 Å and 2/3 at 7.09 Å", "energy_meV_per_magnetic_atom": 1.2}, {"order": "spins opposed in half of the Cu–Cu pairs at 2.93 Å and 2/3 at 7.09 Å", "energy_meV_per_magnetic_atom": 25}, {"order": "spins opposed in half of the Cu–Cu pairs at 2.93 Å and none at 7.09 Å", "energy_meV_per_magnetic_atom": 30}, {"order": "spins opposed in all of the Cu–Cu pairs at 2.93 Å and none at 7.09 Å", "energy_meV_per_magnetic_atom": 62}]}, "ground_state": {"method": "r²SCAN+rVV10", "program": "dft", "energy_above_hull_meV_per_atom": 6}, "notes_on_the_results": {"notes": ["By their coarse meshes of k-points, the list's energies can be several meV off.", "The runs in the list of orders had another structure, spin state or filling of the orbitals than the ground state, so their energies don't measure the coupling of its spins.", "The crystal's relaxation began in space group P6_3mc with 10 atoms in the primitive cell, and didn't keep that symmetry.", "The crystal lies 6 meV per atom above another structure of this formula, a measured one (COD 1539944) in space group P6_122.", "This is the lowest state found from 11 collinear starts. The list's distances and energies, per Cu, are from rougher runs with fewer k-points, on the structure to which parallel spins first relaxed. With the two compared states relaxed and with the full k-points, the best other state (spins opposed in half of the pairs at 2.93 Å and 2/3 at 7.09 Å) lies 3.1 meV per Cu higher. The list leaves out further states, from +70 up.", "Parallel spins gain 136 meV per Cu on leaving the crystal's symmetry, under which the electrons share a degenerate level's orbitals equally. That comes from filling some of those orbitals rather than others, together with the distortion, and mostly from the filling if the atoms hardly move.", "Another order, which lay 1.2 meV per Cu above parallel spins in the rougher runs, has no final run on this state's structure. So their lead may be smaller."]}}